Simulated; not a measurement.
{"formula": "Ag2ZnSiS4", "space_group": "Pmn2_1", "property": "point defect", "of": {"defect": "Al on Zn's site"}, "method": {"name": "HSE06 supercell at one k-point, with the atoms held where r²SCAN left them after a search in PBEsol, and corrected for its size", "program": "VASP 6.6.1, with our DFT code for the band gap and the permittivities, and pydefect 0.10.1 for the correction"}, "notes": ["Charges from +1 to −1 were calculated, in a supercell of 48 atoms whose images lie 9.5 Å apart. There, at one mean-value k-point, away from Γ, VASP relaxed twelve defect structures with PBEsol, and then, with r²SCAN, the best at each charge that the defect held. A relaxation stops, often at its first step in the second functional, once it is predicted to gain under 4 meV more in the first or 8 meV in the second, and that gain is counted. One that runs out of steps may have up to 50 meV left. The size correction (after Kumagai and Oba) uses a static permittivity of 7.9 to 8.8 by axis.", "Only the nearest neighbours are listed, so longer bonds may be left out.", "The remaining notes are on the crystal's structure and ground state.", "r²SCAN puts Cu's and Ag's filled d levels too high, so such a compound's gap is typically 0.6 to 1.1 eV too narrow, and can close."], "caution": "Some of these results are doubtful; see the notes after them.", "structure": {"cell": {"a": 7.321, "b": 7.045, "c": 6.444}, "sites": [["Ag", "4b", 0.2395, 0.1662, 0], ["Zn", "2a", 0, 0.3614, 0.4809], ["Si", "2a", 0, 0.6637, 0.9849], ["S", "2a", 0, 0.3909, 0.8452], ["S", "2a", 0, 0.6522, 0.3152], ["S", "4b", 0.2387, 0.8196, 0.8904]], "relaxed_in": "r²SCAN", "starting_structure": "a calculated one from the Open Quantum Materials Database"}, "values": {"host_band_gap_eV": 2.54, "stable_charges": [1, 0], "transition_levels": [{"charges": "+1/0", "above_valence_band_eV": 2.5, "below_conduction_band_eV": 0.04, "kind": "shallow donor"}]}, "ground_state": {"method": "r²SCAN", "program": "our DFT code", "energy_above_hull_meV_per_atom": 14, "magnetic_order": "none"}, "notes_on_the_results": {"notes": ["VASP then ran HSE06 on three of the defect's structures and on the perfect cell, with the atoms held. Those are the states that were stable in r²SCAN or might become so, and the hybrid hasn't tested any other charge. The valence-band top is the perfect cell's highest level, moved by r²SCAN's step from its k-point to the true top, and the gap of 2.5 eV is HSE06's by our DFT code.", "As the Fermi level rises through the gap, the defect's charge goes from +1 to 0. (+1/0) is shallow: no deeper state of its electron was found, and a hydrogen-like model with a calculated band mass of 0.24 free-electron masses binds it by roughly 0.045 eV. No negative state was found to be stable in the gap (though −1 misses by only 0.03 eV).", "Counting from the valence-band top, the study from r²SCAN's energies, in the same gap, has (+1/−1) at 2.44 eV.", "At a charge of +1, it has 4 S at 2.25 to 2.30 Å, where Zn had 4 S at 2.31 to 2.37 Å.", "A shallow level's depth isn't the hybrid's own, since the model takes its mass and permittivity from the study in r²SCAN. HSE06 often makes so wide a gap too narrow, by a few tenths of an eV or, in the widest, by over 2 eV, so levels may lie further from one edge or both than is given, and one just inside the true gap may be missed.", "The remaining notes are on the crystal's structure and ground state.", "The crystal lies 14 meV per atom above another structure of this formula, one from the Materials Project in space group Pc."], "on_the_method": {"known_error": "Twenty donors' levels were 0.13 eV from measured ones on average, but the eight deeper than 0.1 eV were 0.3 off and the worst 1.2."}}, "run_times": {"this_property": ["Our DFT code, r²SCAN single point (16 atoms, 36 k-points): 12 s on 4 vCPUs (AMD EPYC).", "Our DFT code, HSE06 single point (16 atoms, 36 k-points): 84 s on 16 vCPUs (AMD EPYC).", "Our DFT code, r²SCAN single point with band energies (16 atoms, 54 k-points, bands at 4 k-points): 16 s on 4 vCPUs (AMD EPYC).", "Our DFT code, r²SCAN DFPT Γ-point phonons, permittivity and Born charges with their ground state (16 atoms, 48 k-points, 150-point k-mesh for the density and further k-points of its own for the field's response): 2.2 min on 16 vCPUs (AMD EPYC).", "pydefect, finite-size charge corrections, 16 runs: 1 to 3 s each on 4 vCPUs (AMD EPYC), summing to 33 s.", "Its runs, timed or not, include those on the perfect crystal, and the semilocal search for the defect's structures."]}}